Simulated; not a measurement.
{"formula": "CuNi2S3", "space_group": "Fdd2", "property": "magnetic ground state among collinear orders", "method": {"name": "r²SCAN", "program": "dft", "known_error": "On metals of V to Ni other than oxides and halides in our tests, it told rightly whether a magnet has a net moment or is an antiferromagnet in 82 of 96, made strong magnets' net moments 14% too large on average, and gave moments to 13 of 22 that have no magnetic order. Its competing phases and elements may have used any of our builds. Put on one zero, their energies agreed within 0.13 meV per atom in nine of ten, but about one magnetic run in fifty ended in another state."}, "notes": ["The moments are spins alone, and a site's is that within a sphere whose radius is about 0.4 of its atom's shortest bond.", "A label such as Ni1 counts that element's sites, in the structure's order.", "Moments that are too large can reverse the polarisation's sign, as they do in iron.", "In our tests r²SCAN made most magnetic metals' net moments too large, a few by over half. A weak moment can be several times too large, and even a large one may not be real.", "Without a U, r²SCAN can turn an insulating sulfide or selenide with moments into a metal, as r²SCAN did GaV₄S₈ in our tests, though most such metals had no gap in HSE06 either."], "caution": "Some of these results are doubtful; see the notes after them.", "values": {"magnetic_order": "ferrimagnetic", "kind_of_order_is_decided_in_this_method": true, "net_moment_μB_per_formula_unit": 0.13, "magnetisation_T": 0.015, "site_moments_μB": {"Ni1": -0.83, "Ni2": -0.86, "Ni3": 0.9, "S2": 0.04}, "spin_polarisation_at_fermi_level_percent": -20, "list_of_orders": [{"order": "the ground state's order (spins opposed in all of the Ni1–Ni3 pairs at 3.50 Å, none of the Ni3–Ni3 pairs at 3.55 Å and none of the Ni1–Ni2 pairs at 3.65 Å)", "energy_meV_per_magnetic_atom": 0}, {"order": "spins opposed in 3/4 of the Ni1–Ni3 pairs at 3.50 Å, half of the Ni3–Ni3 pairs at 3.55 Å and none of the Ni1–Ni2 pairs at 3.65 Å", "energy_meV_per_magnetic_atom": 12.0}, {"order": "spins opposed in 3/4 of the Ni1–Ni3 pairs at 3.50 Å, half of the Ni3–Ni3 pairs at 3.55 Å and half of the Ni1–Ni2 pairs at 3.65 Å", "energy_meV_per_magnetic_atom": 16.2}]}, "structure": {"cell": {"a": 7.291, "b": 21.389, "c": 10.209}, "sites": [["Cu", "16b", -0.002, 0.1664, 0], ["Ni", "8a", 0, 0, 0.4933], ["Ni", "8a", 0, 0, 0.9953], ["Ni", "16b", 0.003, 0.3362, 0.0013], ["S", "16b", 0.0012, 0.2531, 0.1268], ["S", "16b", 0.0041, 0.0804, 0.6244], ["S", "16b", 0.0088, 0.4197, 0.6266]], "relaxed_in": "r²SCAN", "starting_structure": "a calculated one from the Alexandria database"}, "ground_state": {"method": "r²SCAN", "program": "dft", "energy_above_hull_meV_per_atom": 43}, "notes_on_the_results": {"notes": ["By their coarse meshes of k-points, the list's energies can be several meV off.", "The polarisation is averaged over about 0.1 eV, and is negative since it favours the minority spin.", "Spins are opposed in all of the Ni1–Ni3 pairs at 3.50 Å and in none of the Ni3–Ni3 pairs at 3.55 Å.", "This is the lowest state found from 51 collinear starts. The list's distances and energies, per Ni, are from rougher runs with fewer k-points, on the structure relaxed from parallel spins. Some spins of a parallel start turned over by themselves, so there is no relaxed parallel state to compare with. The list leaves out further states, from +16.7 up."]}}